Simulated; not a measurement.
{"formula": "Tb2OsB6", "space_group": "Pbam", "property": "plasma frequency and Fermi velocity", "method": {"name": "r²SCAN", "program": "Our DFT code and BoltzTraP2 26.3.1", "known_error": "In our tests on 28 metals, its plasma frequencies missed the measured ones by 13% in the median and were mostly too high, most of all in the magnets Fe and FeSn, at 1.7 and 2.6 times the measured."}, "notes": ["BoltzTraP2 interpolated the bands from 650 irreducible k-points. The sums over the Fermi surface are at 300 K, without spin–orbit coupling. The plasma frequency is Drude's, unscreened. All electrons are taken to have one mean free path λ, which isn't calculated. Correlations that make electrons heavier are left out.", "The remaining notes are on the crystal's structure and ground state.", "Tb is calculated as trivalent, with its 4f electrons held in the core, so their moment and levels are left out. Its PAW file is pslibrary's, regenerated with an added f projector that was set by agreement with VASP.", "The ground state's values with spin–orbit coupling are our DFT code's without it, plus the changes that VASP finds in r²SCAN, since our DFT code can't add it with our PAW files that hold 4f electrons in the core."], "structure": {"cell": {"a": 9.18, "b": 11.543, "c": 3.67}, "sites": [["Tb", "4g", 0.0558, 0.1264, 0], ["Tb", "4g", 0.1772, 0.4136, 0], ["Os", "4g", 0.1375, 0.6783, 0], ["B", "4h", 0.0155, 0.2869, 0.5], ["B", "4h", 0.0538, 0.5676, 0.5], ["B", "4h", 0.1129, 0.9686, 0.5], ["B", "4h", 0.1326, 0.8137, 0.5], ["B", "4h", 0.21, 0.2324, 0.5], ["B", "4h", 0.2466, 0.58, 0.5]], "relaxed_in": "r²SCAN", "starting_structure": "a calculated one from the Materials Project"}, "values": {"plasma_frequency_eV": 1.62, "rms_fermi_velocity_1e5_m_per_s": 3.92, "resistivity_times_mean_free_path_1e-16_ohm_m2": 79.1, "lowest_plasma_frequency_eV": 1.14, "highest_plasma_frequency_eV": 1.83, "resistivity_times_mean_free_path_along_best_axis_1e-16_ohm_m2": 65.8, "resistivity_times_mean_free_path_along_worst_axis_1e-16_ohm_m2": 125}, "ground_state": {"method": "r²SCAN", "program": "our DFT code", "energy_above_hull_meV_per_atom": 0, "magnetic_order_without_4f_moments": "none"}, "notes_on_the_results": {"notes": ["The plasma frequency is 1.83 eV along b, 1.78 along a and 1.14 along c, with a root mean square of 1.62. On their own k-mesh, these sums have 0.070 states per eV and atom at the Fermi level.", "The resistivity times λ is 65.8 × 10⁻¹⁶ Ω m² along b, 68.0 along a and 125 along c, with a harmonic mean of 79.1."]}, "run_times": {"this_property": ["Our DFT code, r²SCAN single point with band energies, 7 runs (36 atoms, 144 k-points): from 20 s (bands at 46 k-points) to 60 s (bands at 650 k-points) on 16 vCPUs (AMD EPYC), summing to 4.4 min.", "BoltzTraP2, band interpolation and Boltzmann transport, 4 runs (36 atoms, 5 bands): from 3 s (46 irreducible k-points) to 4 s (650 irreducible k-points) on 4 vCPUs (AMD EPYC), summing to 14 s.", "Together these used 71 vCPU-minutes."]}}